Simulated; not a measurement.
{"fragment": "Mo(NH3)Br", "formula": "MoH3NBr", "face": "β-Mo₂N(001)", "about": "Part of a network of reactions for the thermal atomic layer deposition of Mo2N on itself. The slab was cut from the crystal at rev-vdW-DF2's lattice (a = 4.244, c = 7.987 Å), and is 10.3 Å thick, with its lowest 67% of atoms held and Mo and N outermost. In rev-vdW-DF2 it had the lowest surface energy of 12 endings with the film's own formula, of 8 low-index faces that aren't polar, each in its smallest cell. In rev-vdW-DF2's tests of this slab with Cl, CO and an adatom, a finer k-mesh than the energies' moved an energy of adsorption by up to 0.03 eV (1.3%), a wider cell (where the site was the same) by 0.01 eV (0.4%), and more held layers by 0.01 eV (0.6%), where the percentages are of those energies' mean size. In rev-vdW-DF2 3.5% of the bulk crystal's phonon modes are imaginary, down to 125i cm⁻¹, so it may distort, though this slab didn't. By that functional's static energies this ending would take up more N wherever the film is stable, so a lone fragment here binds to a face that would probably be partly covered. Vibrations are taken on a rigid slab, so by the reduced mass the stretch of a bond to one of its N, other than H's, can be a quarter or more too low. The film is taken to be this form of the crystal, though it may grow in another, or be amorphous.", "method": "Plane-wave PAW DFT. rev-vdW-DF2 made the structures and vibrations, from starts that learned potentials proposed, and r²SCAN+rVV10, optB88-vdW and RPBE are single points on those structures. optB88-vdW is close kin to rev-vdW-DF2, so their agreement shows little, and RPBE has no dispersion, so it binds large fragments too weakly. A star marks what is adsorbed. Each fragment is alone in its cell on a clean face, where a film that grows is crowded and rough. Energies are electronic, with no zero-point energy unless they say so. The slab is Mo72N36, with its lowest 72 atoms held, in a cell of 1.08 nm² by 27.5 Å, with a dipole correction. Its k-mesh is 2×2 shifted for structures and 3×3 shifted for energies, which are extrapolated from a Gaussian smearing of 0.2 eV. Each energy had a search for lower electronic states. rev-vdW-DF2's also tested for a magnet, and the other methods have spin only where it found one. Free molecules and solids were relaxed in rev-vdW-DF2 too, in cells and meshes of their own, and each method has one cutoff for them and the slab. Atoms count as bonded within 1.22 times the sum of their covalent radii plus 0.1 Å, and hollows of different stacking aren't told apart. Wavenumbers are with the slab held still, so by the reduced mass the stretch of a bond to one of its atoms is too low, by up to about half where that atom is much the lighter.", "search": "The learned potential PET-MAD relaxed 112 starts, which were made by docking it at random sites. It then tried 64 changes to the lowest. Another learned potential relaxed 144 more starts. DFT relaxed 5 of the proposed structures.", "known_errors": ["Against 9 binding energies of H, O and small molecules on Ru, Rh and Ir, derived from measurements, the mean absolute error was 0.33 eV (29% of the mean size) in rev-vdW-DF2, 0.49 (43%) in r²SCAN+rVV10, 0.33 (29%) in optB88-vdW and 0.29 (25%) in RPBE. In rev-vdW-DF2, all of them were too strong. RPBE's error is mostly that of NH₃ and two alkanes, which it binds too weakly or not at all. In rev-vdW-DF2, 7 differences between them of over 0.2 eV (0.61 on average) were 25% off, and 100% had the right sign. So rev-vdW-DF2 missed our pass mark (0.2 eV and 25%, with differences under 50% off and 85% right in sign). Trends between faces are barely tested. No measured case had a halogen, a precursor or a large ligand, or was on Mo or a compound.", "In all 26 whole reactions that were checked against tabulated enthalpies (of metal halides, carbonyls and RuO₄), all four methods put the way from the gaseous precursor to the film too far uphill, by a mean 1.6 to 1.9 eV a molecule (47% to 57% of the mean size). Their spread doesn't show this error, and how it's shared among the steps is unknown.", "A random 75 early fragments were searched again, about three times as hard and from another seed. In rev-vdW-DF2 that found a state over 0.1 eV lower (3% of a mean formation energy) in 6 of them, by at most 0.8 eV. The larger ones among them had had about 50 to 65 starts on PET-MAD, where later ones have 112."], "first_starts_that_became_something_else_on_PET-MAD": {"MoBr* + NH3*": 7, "Mo(NH3)* + Br*": 7}, "formation_energy_eV": {"reaction": "Mo(solid) + HBr(g) + NH3(g) → Mo(NH3)Br* + 0.5 H2(g)", "rev-vdW-DF2": -1.71, "r²SCAN+rVV10": -1.92, "optB88-vdW": -1.82, "RPBE": -0.77, "range": "1.15 eV, 74% of their mean size (0.21 eV without RPBE)", "signs": "agree"}, "in_rev-vdW-DF2": {"bonded": "Mo to 5 Mo; Br to 1 Mo", "bonds_to_the_slab_Å": {"Mo1–Mo(s)": [2.47, 2.54, 2.58, 2.81, 3.35], "Br2–Mo(s)": [2.67]}, "own_bonds_Å": {"Mo1–Br2": 2.67, "Mo1–N3": 2.25, "N3–H4": 1.02, "N3–H5": 1.02, "N3–H6": 1.02}, "bader_charge_e": -0.08, "bader_charges_e": {"Mo1": 0.39, "Br2": -0.56, "N3": -1.07, "H4": 0.39, "H5": 0.38, "H6": 0.39}, "work_function_eV": {"clean": 4.15, "with_it": 3.32}, "d_band_centre_of_the_bonded_atoms_when_clean_eV": -0.33, "largest_move_of_a_slab_atom_Å": 0.12, "wavenumbers_cm-1": "43 57 65 89 114 121 138 147 190 373 531 579 1155 1584 1590 3331 3438 3443", "poses_and_their_eV_above_it_on_the_structures_mesh": [["Mo to 5 Mo; Br to 1 Mo", 0.0], ["Mo to 5 Mo; Br to 1 Mo", 0.03], ["Mo to 5 Mo and 1 N; Br to 1 Mo", 0.05]], "structure_Å": "Mo1 0.00 0.00 1.28; Br2 -1.70 -1.73 2.41; N3 0.55 0.64 3.36; H4 1.56 0.48 3.51; H5 0.03 0.15 4.10; H6 0.39 1.65 3.46; Mo(s) -0.14 -0.17 -2.06; Mo(s) -1.66 -1.68 -0.26; Mo(s) 1.40 1.34 -0.25; Mo(s) -1.56 1.32 -0.22; Mo(s) 1.34 -1.62 -0.23"}, "run_times": ["a search for a fragment's poses with the learned potential PET-MAD (114 atoms): 600 s on 16 vCPUs (AMD EPYC).", "relaxations with a learned potential, and not DFT (114 atoms): 16 s on one shared H100.", "rev-vdW-DF2 relaxation of a slab, 6 runs (108 to 114 atoms): 56 to 2,347 s each on 16 vCPUs (AMD EPYC, Intel Xeon).", "rev-vdW-DF2 single point on a slab, with a search for lower electronic states, 3 runs (108 to 114 atoms): 31 to 1,833 s each on 16 vCPUs (AMD EPYC, Intel Xeon).", "r²SCAN+rVV10 single point on a slab, with a search for lower electronic states, 2 runs (108 to 114 atoms): 227 to 267 s each on 16 vCPUs (AMD EPYC).", "optB88-vdW single point on a slab, with a search for lower electronic states, 2 runs (108 to 114 atoms): 95 to 110 s each on 16 vCPUs (AMD EPYC, Intel Xeon).", "RPBE single point on a slab, with a search for lower electronic states, 2 runs (108 to 114 atoms): 122 to 245 s each on 16 vCPUs (Intel Xeon).", "rev-vdW-DF2 force constants of an adsorbate by finite differences in the DFT code (114 atoms): 2,607 s on 16 vCPUs (Intel Xeon)."]}